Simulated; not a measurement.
{"fragment": "SiN", "formula": "SiN", "face": "NiSi(111)", "about": "Part of a survey of atoms and small clusters of C, B, Si and P, some with N or O, which a precursor or co-reactant might leave in the thermal atomic layer deposition of NiSi on itself. The slab was cut from the crystal at rev-vdW-DF2's lattice (a = 5.156, b = 3.364, c = 5.600 Å), and is 8.2 Å thick, with its lowest 57% of atoms held and Ni and Si outermost. In rev-vdW-DF2 it had the lowest surface energy, by only 1 to 3%, of 39 endings of 9 low-index faces that aren't polar, each in its smallest cell, at chemical potentials midway between those of the film's equilibria with its two neighbouring solids. In rev-vdW-DF2's tests of this slab with Cl, CO and an adatom, a finer k-mesh than the energies' moved an energy of adsorption by up to 0.01 eV (0.8%), a wider cell (where the site was the same) by 0.009 eV (0.7%), and more held layers by 0.03 eV (2.3%), where the percentages are of those energies' mean size.", "method": "Plane-wave PAW DFT. rev-vdW-DF2 made the structures and vibrations, from starts that learned potentials proposed, and r²SCAN+rVV10, optB88-vdW and RPBE are single points on those structures. optB88-vdW is close kin to rev-vdW-DF2, so their agreement shows little, and RPBE has no dispersion, so it binds large fragments too weakly. A star marks what is adsorbed. Each fragment is alone in its cell on a clean face, where a film that grows is crowded and rough. Energies are electronic, with no zero-point energy unless they say so. The slab is Ni42Si48, with its lowest 51 atoms held, in a cell of 1.16 nm² by 22.5 Å, with a dipole correction. Its k-mesh is 2×2 shifted for structures and 3×3 shifted for energies, which are extrapolated from a Gaussian smearing of 0.2 eV. Each energy had a search for lower electronic states. rev-vdW-DF2's also tested for a magnet, and the other methods have spin only where it found one. Free molecules and solids were relaxed in rev-vdW-DF2 too, in cells and meshes of their own, and each method has one cutoff for them and the slab. Atoms count as bonded within 1.22 times the sum of their covalent radii plus 0.1 Å, and hollows of different stacking aren't told apart. Wavenumbers are with the slab held still, so by the reduced mass the stretch of a bond to one of its atoms is too low, by up to about half where that atom is much the lighter.", "search": "The learned potential PET-MAD relaxed 40 starts, which were made by docking it at random sites. It then tried 16 changes to the lowest. Another learned potential relaxed 48 more starts. DFT relaxed 5 of the proposed structures.", "known_errors": ["Against 9 binding energies of H, O and small molecules on Ru, Rh and Ir, derived from measurements, the mean absolute error was 0.33 eV (29% of the mean size) in rev-vdW-DF2, 0.49 (43%) in r²SCAN+rVV10, 0.33 (29%) in optB88-vdW and 0.29 (25%) in RPBE. In rev-vdW-DF2, all of them were too strong. RPBE's error is mostly that of NH₃ and two alkanes, which it binds too weakly or not at all. In rev-vdW-DF2, 7 differences between them of over 0.2 eV (0.61 on average) were 25% off, and 100% had the right sign. So rev-vdW-DF2 missed our pass mark (0.2 eV and 25%, with differences under 50% off and 85% right in sign). Trends between faces are barely tested. No measured case had a halogen, a precursor or a large ligand, or was on Mo or a compound.", "No measured case had B, Si, P, a bare cluster or a C–C scission, and the error in an energy of formation grows with each atom.", "A random 75 early fragments were searched again, about three times as hard and from another seed. In rev-vdW-DF2 that found a state over 0.1 eV lower (3% of a mean formation energy) in 6 of them, by at most 0.8 eV. The larger ones among them had had about 50 to 65 starts on PET-MAD, where later ones have 112."], "formation_energy_eV": {"reaction": "NH3(g) + SiH4(g) → SiN* + 3.5 H2(g)", "rev-vdW-DF2": -0.25, "r²SCAN+rVV10": -0.28, "optB88-vdW": -0.15, "RPBE": 0.46, "range": "0.74 eV, 260% of their mean size (0.13 eV without RPBE)", "signs": "differ, but only by RPBE's"}, "in_rev-vdW-DF2": {"bonded": "N to 1 Ni and 2 Si; Si to 2 Ni and 3 Si", "bonds_to_the_slab_Å": {"N1–Si(s)": [1.79, 1.83], "N1–Ni(s)": [2.13], "Si2–Si(s)": [2.36, 2.55, 2.63], "Si2–Ni(s)": [2.58, 2.59]}, "own_bonds_Å": {"N1–Si2": 1.81}, "bader_charge_e": -1.41, "bader_charges_e": {"N1": -2.16, "Si2": 0.75}, "work_function_eV": {"clean": 4.92, "with_it": 4.81}, "d_band_centre_of_the_bonded_atoms_when_clean_eV": -2.1, "largest_move_of_a_slab_atom_Å": 0.45, "wavenumbers_cm-1": "165 257 277 379 619 672", "poses_and_their_eV_above_it_on_the_structures_mesh": [["N to 1 Ni and 2 Si; Si to 2 Ni and 3 Si", 0.0], ["N to 1 Ni and 1 Si; Si to 1 Ni and 3 Si", 0.12], ["N to 2 Si; Si to 1 Ni and 3 Si", 0.24], ["N to 1 Ni and 1 Si; Si to 3 Si", 0.27], ["N to 1 Si; Si to 3 Ni and 3 Si", 0.46]], "structure_Å": "N1 0.00 0.00 0.22; Si2 -0.48 -1.68 0.69; Ni(s) 0.71 -1.02 -1.52; Si(s) -1.47 0.30 -0.74; Si(s) 1.64 0.67 -0.22; Si(s) -1.76 -3.65 -0.30; Ni(s) -2.92 -1.60 -0.15; Si(s) 1.62 -2.58 0.08"}, "run_times": ["a search for a fragment's poses with the learned potential PET-MAD (92 atoms): 185 s on 16 vCPUs (Intel Xeon).", "relaxations with a learned potential, and not DFT (92 atoms): 4 s on one shared H100.", "rev-vdW-DF2 relaxation of a slab, 6 runs (90 to 92 atoms): 40 to 321 s each on 16 vCPUs (AMD EPYC, Intel Xeon).", "rev-vdW-DF2 single point on a slab, with a search for lower electronic states, 3 runs (90 to 92 atoms): 17 to 864 s each on 16 vCPUs (AMD EPYC, Intel Xeon).", "r²SCAN+rVV10 single point on a slab, with a search for lower electronic states, 2 runs (90 to 92 atoms): 106 to 434 s each on 16 vCPUs (AMD EPYC, Intel Xeon).", "optB88-vdW single point on a slab, with a search for lower electronic states, 2 runs (90 to 92 atoms): 37 to 40 s each on 16 vCPUs (AMD EPYC).", "RPBE single point on a slab, with a search for lower electronic states, 2 runs (90 to 92 atoms): 27 to 147 s each on 16 vCPUs (AMD EPYC, Intel Xeon).", "rev-vdW-DF2 force constants of an adsorbate by finite differences in the DFT code (92 atoms): 140 s on 16 vCPUs (AMD EPYC)."]}